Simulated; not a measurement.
{"formula": "SrS", "space_group": "Fm-3m", "property": "relaxed structure and ground state", "method": {"name": "r²SCAN-L", "program": "VASP 6.6.1", "in_general": "The crystal is relaxed with density functional theory in VASP, a plane-wave PAW code, using r²SCAN-L, a meta-GGA functional that takes the density's Laplacian in place of the orbitals' kinetic energy, with spin. DFT starts from a learned potential's guess (PET-MAD or PET-OMat) where that lies near the starting structure, and from the starting structure too where the guess goes far. A few collinear magnetic orders are tried wherever a moment survives, and the relaxation keeps the starting symmetry unless such an order lowers it. All this is at 0 K, for perfectly ordered crystals, without zero-point energy, spin–orbit coupling, a Hubbard U or long-range dispersion forces. VASP gives the energies, forces and stresses, and our own optimiser moves the atoms and the cell, with the stress corrected for the finite cutoff. With moments it converges badly in VASP at these settings. In our tests on 16 small magnets a tenth of its runs failed, and only four crystals had a result after four or more hours on 16 CPUs. Four elements that it doesn't take here converged in it to energies that seem too low by over 0.1 eV per atom, and a compound could do the same.", "caveats": ["In our tests this functional took one or more elements, which it isn't run on, to energies that seem too low by over 0.1 eV per atom. A compound could do the same."]}, "structure": {"cell": {"a": 6.018}, "sites": [["Sr", "4a", 0, 0, 0], ["S", "4b", 0.5, 0.5, 0.5]], "relaxed_in": "r²SCAN-L", "starting_structure": "a measured one from the Crystallography Open Database", "before_relaxation": {"space_group": "Fm-3m", "cell": {"a": 6.019}, "sites": [["Sr", "4a", 0, 0, 0], ["S", "4b", 0.5, 0.5, 0.5]]}}, "values": {"volume_Å3_per_atom": 27.24, "density_g_per_cm3": 3.65, "formation_energy_eV_per_atom": -2.384, "band_gap_eV": 2.77, "least_direct_gap_eV": 3.23, "magnetic_order": "none"}, "measured": ["Measured at an unlisted temperature: a = 6.019 Å (Rutt et al., Chemical Communications, 2006; COD 7101265). The relaxed volume is 0.1% smaller."], "notes_on_the_results": {"notes": ["Relaxed SrS: space group Fm-3m, 2 atoms in the primitive cell, 27.24 Å³ per atom, 3.65 g/cm³", "Neighbours: Sr has 6 S at 3.01 Å [SrS₆ octahedron]. S has 6 Sr at 3.01 Å.", "Formation energy: −2.384 eV per atom, from fcc Sr (space group Fm-3m) and orthorhombic S₈ (space group Fddd).", "Magnetism: no moments survive from a start with parallel spins.", "Band gap (r²SCAN-L): 2.77 eV, indirect, from Γ to X. The least direct gap is 3.23 eV, at X."]}, "run_times": {"this_calculation": ["VASP, r²SCAN-L single point, 2 runs (2 atoms): 36 s (7×7×7 k-mesh) and 55 s (5×5×5 k-mesh, spin-polarised, light settings) on 4 vCPUs.", "The learned potential PET-OMat, finite-difference Hessian to precondition DFT's relaxation (2 atoms): 7 s on 4 vCPUs (AMD EPYC).", "VASP, r²SCAN-L relaxation (2 atoms, 5×5×5 k-mesh, 3 steps): 65 s on 4 vCPUs (Intel Xeon).", "VASP, r²SCAN-L single point with band energies (2 atoms, 6×6×6 k-mesh, bands at 52 k-points): 53 s on 4 vCPUs (Intel Xeon).", "Together these used 14 vCPU-minutes."]}}